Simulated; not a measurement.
{"material": "CoGa on ZnO(000-1)", "family": "contacts to zinc oxide and gallium oxide", "design": {"semiconductor": "ZnO", "face": "(000-1)", "contact": "CoGa"}, "name": "CoGa on ZnO(000-1)", "semiconductor": "ZnO", "semiconductor_face": "(000-1)", "contact": "CoGa", "contact_structure": "CsCl type", "contact_space_group": "Pm-3m", "spin": "collinear, started from parallel moments", "terminating_element": null, "segregated_element": null, "method": "Periodic cells of alternating semiconductor and contact, each with two interfaces and its own orientation of the contact, which takes the strain. The learned potential PET-MAD chose each cell's endings and arrangement. Our DFT code then relaxed all but the semiconductor's middle in r²SCAN (PAW, 480 eV). A barrier joins r²SCAN's Fermi level to the bulk's HSE06 band edges through the electrostatic potential in that middle, with spin–orbit coupling in the valence edge. It is the named face's, and the interface energy is the mean of that face's and the opposite one's. The interface energy is against the bulk semiconductor and the strained contact, whose strain energy is r²SCAN's, at the chemical potentials given, which are in the middle of any range that is left free, and against the pure element for any added atoms. What any stress in that crystal adds to their difference is taken out. The comparison with measurements doesn't test that strain energy. The interface energy with no reservoir has each cell at the potentials that favour it least, of those that the two crystals allow. A relaxation has settled once its forces are under 0.12 eV/Å and the next step promises under 0.03 eV, or once they are under 0.35 eV/Å and two steps have gained under 0.03 eV.", "check_against_measurements": {"summary": "This method failed its comparison with measurements on such contacts. Against published electron barriers of 28 contacts on ZnO and β-Ga₂O₃, it was 0.57 eV off (root mean square), and 0.28 eV too low on average. The difference between two contacts was 0.75 eV off, which is worse than the 0.25 eV of predicting none, as it makes barriers vary with the metal far more than measured ones do. Compounds and interface energies are unchecked. That comparison came before the search was made to favour stoichiometric faces, and a rerun of most of its cases was still worse than predicting none. The calculated gaps of ZnO and β-Ga₂O₃ are only 2.50 and 4.19 eV, against a measured 3.35 (as quoted in Allen's thesis, University of Canterbury, 2008) and 4.88 (as quoted by Mock et al., Physical Review B 96, 245205, 2017), so hole barriers are probably too low. So these values are this method's, and aren't known to be a real contact's.", "properties": {}}, "notes": ["on this polar face the barrier is rough, as the potential's slope in the semiconductor's middle is followed in a straight line to the face", "every interface is clean and at 0 K; the search lets the outer 3 to 4 Å of each crystal mix, which for a reactive metal can take up most or all of the contact, as that may be only 11 Å thick", "the search is short and can miss the lowest arrangement, and the barriers have no image lowering or band bending", "the k-mesh is shifted to leave out the zone's centre, so states at a band's very edge aren't sampled; a negative barrier means that the Fermi level lies in the band, and its size is rough", "VASP supplied the band edges' small steps from the k-mesh to the true extrema, and the spin–orbit shift", "in choosing the cells, any more or less O than a stoichiometric face has was priced at whichever end of the semiconductor's range of chemical potentials favours it least", "the search could add or remove outer atoms, so the element that meets the contact needn't be the one that usually ends this face"], "electron_barrier_eV": null, "hole_barrier_eV": null, "hse06_band_gap_eV": 2.5, "interface_energy_J_per_m2": 1.25, "interface_energy_with_no_reservoir_J_per_m2": 1.37, "values_are": "means over the cells", "cells_without_a_result": 2, "barrier_standard_error_eV": null, "barrier_standard_error_is": null, "chemical_potentials_against_the_elements_eV": {"Zn": -1.64, "O": -1.64, "Co": -0.18, "Ga": -0.18}, "cells": [{"contact_face": "(100)", "contact_strains_percent": [-1.6, -5.3], "area_angstrom2": 45.4, "formula": "Co24Ga28O44Zn44", "electron_barrier_eV": null, "hole_barrier_eV": null, "interface_energy_J_per_m2": 1.13, "rough_electron_barrier_at_the_opposite_face_eV": null, "k_mesh": [6, 4, 1], "largest_force_eV_per_angstrom": 0.023, "relaxation_settled": true, "thickest_mixed_layer_angstrom": 0.0, "contact_atoms": 52, "contact_atoms_over_3.6_angstrom_from_the_semiconductors": 36, "structure_from_the_learned_potential": {"lattice_angstrom": [[4.858, 2.805, 0.0], [-6.478, 5.61, 0.0], [-0.977, 2.075, 36.638]], "species": ["Ga", "Ga", "Ga", "Ga", "Ga", "Ga", "Co", "Co", "Co", "Co", "Co", "Co", "Ga", "Ga", "Ga", "Ga", "Ga", "Zn", "O", "O", "O", "O", "Zn", "Zn", "Zn", "Zn", "Zn", "O", "O", "O", "O", "O", "Zn", "Zn", "Zn", "Zn", "Zn", "Zn", "Zn", "Zn", "O", "O", "O", "O", "O", "Zn", "Zn", "Zn", "Zn", "Zn", "O", "O", "O", "O", "O", "Zn", "Zn", "Zn", "Zn", "Zn", "O", "O", "O", "O", "O", "Zn", "Zn", "Zn", "Zn", "Zn", "O", "O", "O", "O", "O", "Zn", "Zn", "Zn", "Zn", "Zn", "O", "O", "O", "O", "O", "Zn", "Zn", "Zn", "Zn", "Zn", "O", "O", "O", "O", "O", "Zn", "Zn", "Zn", "Zn", "Zn", "O", "O", "O", "O", "O", "Ga", "Ga", "Ga", "Ga", "Ga", "Co", "Co", "Co", "Co", "Co", "Co", "Ga", "Ga", "Ga", "Ga", "Ga", "Ga", "Co", "Co", "Co", "Co", "Co", "Co", "Ga", "Ga", "Ga", "Ga", "Ga", "Ga", "Co", "Co", "Co", "Co", "Co", "Co"], "cartesian_positions_angstrom": [[-4.97, 6.316, -15.058], [0.135, 3.06, -15.024], [2.572, 4.467, -15.025], [-3.61, 3.971, -15.031], [-1.202, 5.362, -15.024], [-2.551, 7.711, -15.026], [2.033, 2.572, -13.552], [-3.087, 5.827, -13.543], [-0.383, 1.187, -13.562], [-0.64, 7.239, -13.583], [0.676, 4.929, -13.453], [-1.76, 3.531, -13.374], [2.619, 4.32, -12.139], [-3.687, 3.95, -12.034], [0.133, 3.088, -12.095], [-5.006, 6.314, -12.166], [-1.238, 5.494, -12.016], [-2.462, 7.739, -11.996], [2.954, 3.806, -10.152], [-1.77, 6.395, -10.332], [-3.47, 3.918, -10.043], [0.038, 3.367, -10.091], [1.678, 2.32, -10.064], [-3.625, 5.848, -10.054], [-1.822, 2.959, -10.026], [-1.54, 6.567, -8.353], [0.043, 3.788, -8.075], [-3.17, 5.653, -7.518], [1.632, 2.835, -7.469], [-1.634, 2.812, -7.619], [-6.461, 5.564, -7.538], [-0.057, 5.614, -7.501], [3.289, 3.694, -8.107], [-3.33, 3.776, -7.942], [-4.868, 6.545, -8.006], [-3.216, 5.626, -5.502], [-1.62, 2.805, -5.54], [-0.023, 5.613, -5.488], [0.001, -0.014, -5.518], [1.623, 2.816, -5.461], [1.621, 0.932, -4.94], [-3.237, 3.739, -4.957], [-1.618, 6.557, -4.908], [3.254, 3.753, -4.941], [-0.014, 3.74, -4.938], [1.619, 0.935, -2.929], [-3.239, 3.74, -2.929], [-1.619, 6.545, -2.929], [3.239, 3.74, -2.929], [0.0, 3.74, -2.929], [-3.239, 5.61, -2.296], [-1.619, 2.805, -2.296], [0.0, 5.61, -2.296], [0.0, 0.0, -2.296], [1.619, 2.805, -2.296], [-3.239, 5.61, -0.316], [-1.619, 2.805, -0.316], [0.0, 5.61, -0.316], [0.0, 0.0, -0.316], [1.619, 2.805, -0.316], [1.619, 0.935, 0.316], [-3.239, 3.74, 0.316], [-1.619, 6.545, 0.316], [3.239, 3.74, 0.316], [0.0, 3.74, 0.316], [1.619, 0.935, 2.296], [-3.239, 3.74, 2.296], [-1.619, 6.545, 2.296], [3.239, 3.74, 2.296], [0.0, 3.74, 2.296], [-3.239, 5.61, 2.929], [-1.619, 2.805, 2.929], [0.0, 5.61, 2.929], [0.0, 0.0, 2.929], [1.619, 2.805, 2.929], [-3.234, 5.6, 4.896], [-1.622, 2.809, 4.896], [-0.002, 5.605, 4.888], [-0.002, -0.011, 4.891], [1.612, 2.803, 4.891], [1.62, 0.93, 5.531], [-3.248, 3.732, 5.563], [-1.615, 6.538, 5.563], [3.237, 3.739, 5.531], [-0.001, 3.743, 5.562], [-4.852, 6.533, 7.478], [3.237, 3.741, 7.477], [-3.28, 3.71, 7.517], [0.002, 3.754, 7.517], [-1.6, 6.53, 7.517], [-1.626, 2.808, 8.142], [-3.234, 5.594, 8.143], [1.627, 2.79, 8.146], [-0.004, 0.005, 8.146], [-0.018, 5.594, 8.28], [-1.612, 2.851, 10.074], [-3.185, 5.575, 10.075], [-0.02, 0.065, 10.081], [1.677, 2.739, 10.081], [-0.051, 5.57, 10.268], [-4.814, 6.463, 10.767], [3.199, 3.802, 10.767], [-3.243, 3.726, 10.798], [0.057, 3.624, 10.821], [-1.682, 6.636, 10.822], [-4.655, 6.12, 12.685], [2.981, 4.113, 12.687], [0.33, 3.088, 12.706], [-2.012, 7.143, 12.708], [-3.244, 3.726, 12.746], [2.41, 2.312, 14.085], [-0.022, 0.914, 14.086], [1.118, 4.676, 14.2], [-0.239, 7.026, 14.199], [-1.418, 3.211, 14.21], [-2.776, 5.562, 14.209], [-0.827, 5.119, 15.57], [0.524, 2.778, 15.633], [-2.18, 7.462, 15.632], [-4.622, 6.074, 15.664], [2.96, 4.162, 15.666], [-3.259, 3.714, 15.717], [-0.019, 0.912, 17.152], [-1.355, 3.252, 17.157], [-2.707, 5.595, 17.148], [2.41, 2.313, 17.151], [1.051, 4.64, 17.156], [-0.302, 6.984, 17.15], [-2.176, 7.458, 18.63], [2.95, 4.188, 18.634], [-3.259, 3.718, 18.624], [-4.606, 6.049, 18.627], [0.522, 2.779, 18.638], [-0.828, 5.12, 18.626], [-0.017, 0.905, 20.115], [-1.374, 3.254, 20.118], [-2.716, 5.585, 20.109], [2.417, 2.309, 20.104], [1.062, 4.657, 20.114], [-0.287, 6.988, 20.122]]}, "structure_relaxed_in_r2scan": {"lattice_angstrom": [[4.858, 2.805, 0.0], [-6.478, 5.61, 0.0], [-0.981, 2.084, 36.737]], "species": ["Ga", "Ga", "Ga", "Ga", "Ga", "Ga", "Co", "Co", "Co", "Co", "Co", "Co", "Ga", "Ga", "Ga", "Ga", "Ga", "Zn", "O", "O", "O", "O", "Zn", "Zn", "Zn", "Zn", "Zn", "O", "O", "O", "O", "O", "Zn", "Zn", "Zn", "Zn", "Zn", "Zn", "Zn", "Zn", "O", "O", "O", "O", "O", "Zn", "Zn", "Zn", "Zn", "Zn", "O", "O", "O", "O", "O", "Zn", "Zn", "Zn", "Zn", "Zn", "O", "O", "O", "O", "O", "Zn", "Zn", "Zn", "Zn", "Zn", "O", "O", "O", "O", "O", "Zn", "Zn", "Zn", "Zn", "Zn", "O", "O", "O", "O", "O", "Zn", "Zn", "Zn", "Zn", "Zn", "O", "O", "O", "O", "O", "Zn", "Zn", "Zn", "Zn", "Zn", "O", "O", "O", "O", "O", "Ga", "Ga", "Ga", "Ga", "Ga", "Co", "Co", "Co", "Co", "Co", "Co", "Ga", "Ga", "Ga", "Ga", "Ga", "Ga", "Co", "Co", "Co", "Co", "Co", "Co", "Ga", "Ga", "Ga", "Ga", "Ga", "Ga", "Co", "Co", "Co", "Co", "Co", "Co"], "cartesian_positions_angstrom": [[-4.968, 6.309, -15.094], [0.135, 3.064, -15.063], [2.562, 4.466, -15.062], [-3.611, 3.954, -15.072], [-1.191, 5.348, -15.066], [-2.552, 7.702, -15.062], [2.033, 2.567, -13.587], [-3.081, 5.817, -13.582], [-0.387, 1.182, -13.606], [-0.641, 7.23, -13.61], [0.679, 4.925, -13.485], [-1.763, 3.526, -13.413], [2.623, 4.324, -12.163], [-3.679, 3.929, -12.064], [0.13, 3.093, -12.132], [-5.006, 6.307, -12.213], [-1.222, 5.481, -12.045], [-2.474, 7.721, -12.07], [2.904, 3.826, -10.158], [-1.763, 6.342, -10.341], [-3.482, 3.903, -10.054], [0.035, 3.348, -10.103], [1.665, 2.282, -10.116], [-3.65, 5.842, -10.11], [-1.824, 2.969, -10.001], [-1.544, 6.559, -8.38], [0.069, 3.791, -8.107], [-3.149, 5.657, -7.482], [1.641, 2.853, -7.44], [-1.634, 2.822, -7.651], [-6.444, 5.569, -7.554], [-0.058, 5.612, -7.503], [3.292, 3.682, -8.144], [-3.347, 3.798, -7.958], [-4.833, 6.563, -8.017], [-3.21, 5.628, -5.493], [-1.619, 2.804, -5.572], [-0.026, 5.613, -5.502], [0.004, -0.012, -5.544], [1.626, 2.82, -5.457], [1.621, 0.931, -4.922], [-3.234, 3.731, -4.943], [-1.611, 6.564, -4.89], [3.263, 3.759, -4.927], [-0.023, 3.74, -4.922], [1.619, 0.935, -2.929], [-3.239, 3.74, -2.929], [-1.619, 6.545, -2.929], [3.239, 3.74, -2.929], [0.0, 3.74, -2.929], [-3.239, 5.61, -2.296], [-1.619, 2.805, -2.296], [0.0, 5.61, -2.296], [0.0, 0.0, -2.296], [1.619, 2.805, -2.296], [-3.239, 5.61, -0.316], [-1.619, 2.805, -0.316], [0.0, 5.61, -0.316], [0.0, 0.0, -0.316], [1.619, 2.805, -0.316], [1.619, 0.935, 0.316], [-3.239, 3.74, 0.316], [-1.619, 6.545, 0.316], [3.239, 3.74, 0.316], [0.0, 3.74, 0.316], [1.619, 0.935, 2.296], [-3.239, 3.74, 2.296], [-1.619, 6.545, 2.296], [3.239, 3.74, 2.296], [0.0, 3.74, 2.296], [-3.239, 5.61, 2.929], [-1.619, 2.805, 2.929], [0.0, 5.61, 2.929], [0.0, 0.0, 2.929], [1.619, 2.805, 2.929], [-3.23, 5.599, 4.903], [-1.62, 2.81, 4.903], [-0.001, 5.605, 4.893], [-0.0, -0.012, 4.896], [1.613, 2.804, 4.896], [1.622, 0.929, 5.522], [-3.248, 3.73, 5.558], [-1.613, 6.537, 5.557], [3.239, 3.738, 5.523], [0.001, 3.742, 5.557], [-4.85, 6.533, 7.476], [3.237, 3.744, 7.477], [-3.281, 3.709, 7.523], [0.005, 3.758, 7.522], [-1.595, 6.531, 7.522], [-1.624, 2.808, 8.132], [-3.233, 5.595, 8.13], [1.629, 2.789, 8.138], [-0.003, 0.008, 8.137], [-0.018, 5.593, 8.284], [-1.608, 2.85, 10.069], [-3.186, 5.581, 10.066], [-0.015, 0.068, 10.076], [1.68, 2.742, 10.078], [-0.048, 5.57, 10.288], [-4.812, 6.464, 10.758], [3.202, 3.804, 10.757], [-3.236, 3.732, 10.779], [0.06, 3.62, 10.816], [-1.683, 6.64, 10.812], [-4.654, 6.122, 12.694], [2.987, 4.11, 12.694], [0.332, 3.088, 12.717], [-2.001, 7.133, 12.713], [-3.242, 3.731, 12.738], [2.408, 2.312, 14.092], [-0.023, 0.914, 14.092], [1.116, 4.683, 14.19], [-0.235, 7.019, 14.19], [-1.423, 3.221, 14.202], [-2.776, 5.56, 14.202], [-0.828, 5.123, 15.571], [0.519, 2.783, 15.633], [-2.175, 7.458, 15.635], [-4.62, 6.064, 15.667], [2.956, 4.171, 15.665], [-3.262, 3.716, 15.719], [-0.026, 0.921, 17.159], [-1.357, 3.258, 17.17], [-2.708, 5.596, 17.152], [2.409, 2.311, 17.161], [1.051, 4.635, 17.165], [-0.305, 6.987, 17.14], [-2.168, 7.453, 18.656], [2.944, 4.188, 18.666], [-3.272, 3.723, 18.65], [-4.609, 6.039, 18.654], [0.521, 2.782, 18.673], [-0.828, 5.134, 18.653], [-0.026, 0.913, 20.167], [-1.382, 3.259, 20.174], [-2.721, 5.588, 20.154], [2.419, 2.306, 20.155], [1.062, 4.656, 20.169], [-0.288, 6.988, 20.171]]}}, {"contact_face": "(210)", "contact_strains_percent": [1.6, -1.6], "area_angstrom2": 36.3, "formula": "Co18Ga21O36Zn36", "electron_barrier_eV": null, "hole_barrier_eV": null, "interface_energy_J_per_m2": 1.37, "rough_electron_barrier_at_the_opposite_face_eV": null, "k_mesh": [6, 4, 1], "largest_force_eV_per_angstrom": 0.09, "relaxation_settled": true, "thickest_mixed_layer_angstrom": 0.2, "contact_atoms": 39, "contact_atoms_over_3.6_angstrom_from_the_semiconductors": 26, "structure_from_the_learned_potential": {"lattice_angstrom": [[4.858, 2.805, 0.0], [-3.239, 5.61, 0.0], [1.183, 3.586, 37.081]], "species": ["Co", "Co", "Ga", "Ga", "Co", "Co", "Ga", "Ga", "Co", "Co", "Ga", "Ga", "Zn", "Zn", "O", "O", "O", "Zn", "O", "Zn", "Zn", "Zn", "O", "O", "O", "O", "Zn", "Zn", "Zn", "Zn", "Zn", "Zn", "O", "O", "O", "O", "Zn", "Zn", "Zn", "Zn", "O", "O", "O", "O", "Zn", "Zn", "Zn", "Zn", "O", "O", "O", "O", "Zn", "Zn", "Zn", "Zn", "O", "O", "O", "O", "Zn", "Zn", "Zn", "Zn", "O", "O", "O", "O", "Zn", "Zn", "Zn", "Zn", "O", "O", "O", "O", "Zn", "Zn", "Zn", "O", "O", "O", "O", "Ga", "Zn", "Ga", "Ga", "Co", "Co", "Ga", "Ga", "Co", "Co", "Ga", "Ga", "Co", "Co", "Ga", "Ga", "Co", "Co", "Ga", "Ga", "Co", "Co", "Ga", "Ga", "Co", "Co", "Ga", "Ga"], "cartesian_positions_angstrom": [[2.179, 2.022, -15.837], [-0.249, 0.616, -15.827], [2.434, 4.421, -15.228], [-0.031, 3.007, -15.225], [-2.239, 4.053, -14.594], [0.188, 5.468, -14.609], [0.474, 7.792, -13.719], [-1.964, 6.381, -13.719], [1.537, 3.124, -13.431], [-0.896, 1.761, -13.299], [1.78, 5.428, -12.799], [-0.582, 4.075, -12.768], [-0.034, 0.076, -10.834], [1.618, 2.819, -10.969], [1.647, 6.588, -10.188], [0.027, 3.728, -10.034], [1.6, 0.968, -10.163], [-0.015, 5.614, -10.594], [3.21, 3.694, -10.072], [-1.536, 2.73, -10.714], [1.605, 0.963, -8.147], [3.226, 3.724, -8.099], [0.005, 5.637, -7.56], [-1.631, 2.803, -7.516], [1.624, 2.796, -7.474], [1.632, 8.422, -7.523], [0.014, 3.729, -8.057], [1.64, 6.569, -8.139], [-1.625, 2.807, -5.52], [-0.0, 5.62, -5.551], [0.005, 0.002, -5.528], [1.621, 2.803, -5.491], [1.613, 6.547, -4.92], [1.623, 0.93, -4.913], [3.247, 3.744, -4.912], [-0.004, 3.753, -4.922], [1.619, 6.545, -2.929], [1.619, 0.935, -2.929], [3.239, 3.74, -2.929], [0.0, 3.74, -2.929], [-1.619, 2.805, -2.296], [0.0, 5.61, -2.296], [0.0, 0.0, -2.296], [1.619, 2.805, -2.296], [-1.619, 2.805, -0.316], [0.0, 5.61, -0.316], [0.0, 0.0, -0.316], [1.619, 2.805, -0.316], [1.619, 6.545, 0.316], [1.619, 0.935, 0.316], [3.239, 3.74, 0.316], [0.0, 3.74, 0.316], [1.619, 6.545, 2.296], [1.619, 0.935, 2.296], [3.239, 3.74, 2.296], [0.0, 3.74, 2.296], [-1.619, 2.805, 2.929], [0.0, 5.61, 2.929], [0.0, 0.0, 2.929], [1.619, 2.805, 2.929], [-1.644, 2.783, 4.893], [-0.006, 5.624, 4.913], [0.011, -0.0, 4.923], [1.629, 2.792, 4.903], [1.623, 6.536, 5.539], [1.625, 0.943, 5.565], [3.234, 3.735, 5.541], [-0.014, 3.728, 5.482], [-0.045, 3.696, 7.415], [1.644, 6.595, 7.529], [3.292, 3.688, 7.525], [1.574, 0.93, 7.572], [-3.231, 5.6, 8.126], [0.016, 5.562, 8.062], [1.579, 2.858, 8.146], [3.24, 5.583, 8.198], [0.095, 5.398, 9.937], [1.601, 3.044, 10.052], [3.32, 5.448, 10.117], [-0.968, 6.9, 10.624], [3.184, 3.737, 11.028], [-0.11, 3.703, 11.0], [1.632, 6.1, 11.016], [0.496, 7.691, 11.722], [-2.082, 6.221, 11.92], [-0.58, 4.109, 12.873], [1.791, 5.548, 12.875], [-2.839, 5.06, 13.709], [-0.356, 6.46, 13.772], [0.677, 1.847, 14.207], [3.093, 3.237, 14.204], [-1.493, 2.799, 14.742], [0.948, 4.209, 14.773], [-1.268, 5.185, 15.565], [1.177, 6.596, 15.58], [-0.226, 0.595, 16.19], [2.196, 2.0, 16.206], [0.02, 2.978, 16.745], [2.453, 4.38, 16.751], [-2.147, 3.932, 17.459], [0.277, 5.337, 17.452], [1.321, 0.72, 18.072], [3.752, 2.126, 18.072], [-0.865, 1.706, 18.681], [1.562, 3.11, 18.687], [-0.612, 4.074, 19.358], [1.817, 5.476, 19.358], [-2.804, 5.064, 19.964], [-0.375, 6.467, 19.961], [0.67, 1.853, 20.596], [3.098, 3.255, 20.596]]}, "structure_relaxed_in_r2scan": {"lattice_angstrom": [[4.858, 2.805, 0.0], [-3.239, 5.61, 0.0], [1.203, 3.534, 37.152]], "species": ["Co", "Co", "Ga", "Ga", "Co", "Co", "Ga", "Ga", "Co", "Co", "Ga", "Ga", "Zn", "Zn", "O", "O", "O", "Zn", "O", "Zn", "Zn", "Zn", "O", "O", "O", "O", "Zn", "Zn", "Zn", "Zn", "Zn", "Zn", "O", "O", "O", "O", "Zn", "Zn", "Zn", "Zn", "O", "O", "O", "O", "Zn", "Zn", "Zn", "Zn", "O", "O", "O", "O", "Zn", "Zn", "Zn", "Zn", "O", "O", "O", "O", "Zn", "Zn", "Zn", "Zn", "O", "O", "O", "O", "Zn", "Zn", "Zn", "Zn", "O", "O", "O", "O", "Zn", "Zn", "Zn", "O", "O", "O", "O", "Ga", "Zn", "Ga", "Ga", "Co", "Co", "Ga", "Ga", "Co", "Co", "Ga", "Ga", "Co", "Co", "Ga", "Ga", "Co", "Co", "Ga", "Ga", "Co", "Co", "Ga", "Ga", "Co", "Co", "Ga", "Ga"], "cartesian_positions_angstrom": [[2.195, 1.997, -15.858], [-0.235, 0.595, -15.828], [2.442, 4.385, -15.25], [-0.0, 2.984, -15.246], [-2.206, 4.0, -14.598], [0.212, 5.441, -14.623], [0.51, 7.777, -13.783], [-1.964, 6.346, -13.798], [1.572, 3.068, -13.4], [-0.882, 1.734, -13.214], [1.778, 5.378, -12.823], [-0.542, 4.067, -12.807], [-0.066, 0.117, -10.927], [1.613, 2.807, -10.921], [1.634, 6.626, -10.213], [0.02, 3.717, -10.02], [1.596, 0.939, -10.178], [-0.005, 5.602, -10.63], [3.2, 3.706, -10.066], [-1.552, 2.743, -10.723], [1.598, 0.959, -8.177], [3.222, 3.728, -8.105], [0.002, 5.647, -7.553], [-1.649, 2.812, -7.516], [1.616, 2.791, -7.472], [1.628, 8.424, -7.516], [0.007, 3.736, -8.058], [1.629, 6.582, -8.185], [-1.631, 2.812, -5.528], [-0.0, 5.626, -5.557], [0.004, 0.003, -5.533], [1.62, 2.803, -5.497], [1.612, 6.55, -4.912], [1.622, 0.93, -4.907], [3.245, 3.747, -4.911], [-0.007, 3.755, -4.921], [1.619, 6.545, -2.929], [1.619, 0.935, -2.929], [3.239, 3.74, -2.929], [0.0, 3.74, -2.929], [-1.619, 2.805, -2.296], [0.0, 5.61, -2.296], [0.0, 0.0, -2.296], [1.619, 2.805, -2.296], [-1.619, 2.805, -0.316], [0.0, 5.61, -0.316], [0.0, 0.0, -0.316], [1.619, 2.805, -0.316], [1.619, 6.545, 0.316], [1.619, 0.935, 0.316], [3.239, 3.74, 0.316], [0.0, 3.74, 0.316], [1.619, 6.545, 2.296], [1.619, 0.935, 2.296], [3.239, 3.74, 2.296], [0.0, 3.74, 2.296], [-1.619, 2.805, 2.929], [0.0, 5.61, 2.929], [0.0, 0.0, 2.929], [1.619, 2.805, 2.929], [-1.639, 2.784, 4.893], [-0.003, 5.625, 4.912], [0.014, 0.002, 4.932], [1.633, 2.796, 4.905], [1.627, 6.534, 5.535], [1.631, 0.947, 5.561], [3.238, 3.737, 5.543], [-0.011, 3.731, 5.479], [-0.046, 3.704, 7.414], [1.65, 6.586, 7.528], [3.293, 3.695, 7.535], [1.583, 0.938, 7.575], [-3.223, 5.596, 8.104], [0.019, 5.565, 8.072], [1.578, 2.863, 8.142], [3.246, 5.588, 8.209], [0.089, 5.408, 9.952], [1.6, 3.045, 10.053], [3.322, 5.469, 10.137], [-0.994, 6.895, 10.621], [3.233, 3.707, 10.948], [-0.098, 3.713, 11.005], [1.632, 6.099, 11.03], [0.494, 7.695, 11.729], [-2.092, 6.26, 11.953], [-0.6, 4.157, 12.896], [1.764, 5.596, 12.92], [-2.867, 5.096, 13.729], [-0.377, 6.499, 13.767], [0.661, 1.876, 14.232], [3.065, 3.271, 14.22], [-1.518, 2.842, 14.759], [0.916, 4.255, 14.794], [-1.289, 5.218, 15.58], [1.151, 6.625, 15.599], [-0.248, 0.619, 16.178], [2.188, 2.012, 16.197], [0.014, 2.978, 16.772], [2.445, 4.38, 16.777], [-2.15, 3.924, 17.46], [0.273, 5.329, 17.472], [1.321, 0.702, 18.088], [3.759, 2.108, 18.092], [-0.854, 1.676, 18.701], [1.575, 3.076, 18.701], [-0.599, 4.03, 19.389], [1.838, 5.438, 19.39], [-2.781, 5.014, 19.989], [-0.351, 6.412, 20.004], [0.699, 1.788, 20.627], [3.131, 3.191, 20.628]]}}], "notes_on_the_results": {"why_null": "Values of electron_barrier_eV, hole_barrier_eV, barrier_standard_error_eV, barrier_standard_error_is and rough_electron_barrier_at_the_opposite_face_eV that aren't known to be sound are left out.", "notes": ["the search could add or remove atoms at the chemical potentials given, as if from a reservoir, and the interface energy includes what that gained; had the two crystals been their only source, with pure elements left over, the same cells would give 1.37 J/m², or less if those elements reacted in turn", "the learned potential has no spin; in r²SCAN the moments were started parallel, and some may have turned over; no other start was tried, though another order may lie lower, and the real crystal may be antiferromagnetic or nonmagnetic"]}, "run_times": ["structure search with the learned potential PET-MAD, 5 runs (111 to 196 atoms): 430 to 1,192 s each on 16 vCPUs (AMD EPYC).", "r²SCAN single point in our DFT code, with no result: 11,150 s on 60 vCPUs (Intel Xeon).", "r²SCAN relaxation in our DFT code, 2 runs (111 to 140 atoms): 501 to 1,912 s each on 16 vCPUs (Intel Xeon).", "r²SCAN single point in our DFT code (140 atoms): 1,604 s on 60 vCPUs (Intel Xeon).", "r²SCAN single point in our DFT code (111 atoms): 930 s on 16 vCPUs (Intel Xeon).", "r²SCAN relaxation in our DFT code, with no result: 35,832 s on 16 vCPUs (Intel Xeon).", "r²SCAN relaxation of the bulk contact, strained and unstrained, in our DFT code, 2 runs (2 atoms): 162 to 182 s each on 4 vCPUs (Intel Xeon)."]}